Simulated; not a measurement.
{"formula": "Sr4SbTe2Br", "space_group": "I4/mmm", "property": "orbital make-up of the electronic states", "method": {"name": "r²SCAN+rVV10, with Löwdin's projections of the states", "program": "our DFT code", "known_error": "In our tests on 61 crystals, our DFT code and VASP agreed within 0.05 eV on a centre and 1 point on a share nine times in ten, but another choice of orbitals often changes a share by 10 to 60% of itself, and typically moves a centre by 0.1 eV, or by 0.3 for an early metal's d and 0.7 for a metal's p."}, "notes": ["Our DFT code projects the states on free atoms' orbitals, made orthogonal by Löwdin's method, and our own script averages over energy, so counts and shares are approximate.", "A shell's centre is the mean energy of the middle 80% of its filled states, over all its element's atoms, and its marks are the means around their 10% and 90% points. Its count includes its share of the bonds, so a formally empty shell has one too.", "Energies are from the valence-band top, and states are counted down to −17 eV. A shell may have gaps between its marks, so its centre is a mean and needn't be a level. Weight in a distant band can pull a mark far out, and the centre too.", "The shares of the highest filled and the lowest empty state are means over any states that are degenerate with them. Those within 0.3 eV can differ, since a flatter band nearby can outweigh that state.", "The rest of the states lies in shells that aren't named, such as most elements' outer s, or in no orbital, as between the atoms. Most metals' empty p shells aren't projected on, so their neighbours' counts and shares take in part of that weight.", "The empty d shell of Sr is projected on for the shares, and not for the counts.", "The d shell of Sr is wide enough to take in part of the neighbours' states, so its weight in the filled states can be too high.", "These states are calculated without spin–orbit coupling, which would split Br 4p, Sb 5p and Te 5p.", "The remaining notes are on the crystal's structure and ground state.", "The gap in r²SCAN+rVV10 is typically 20 to 30% too narrow, by our tests.", "With spin–orbit coupling a gap in r²SCAN+rVV10 is usually too narrow, so it needn't be nearer the real one than the gap without."], "structure": {"cell": {"a": 6.599, "c": 13.363}, "sites": [["Sr", "4c", 0, 0.5, 0], ["Sr", "4e", 0, 0, 0.2402], ["Sb", "2a", 0, 0, 0], ["Te", "4d", 0, 0.5, 0.25], ["Br", "2b", 0, 0, 0.5]], "relaxed_in": "r²SCAN+rVV10", "starting_structure": "a calculated one from the Alexandria database"}, "values": {"filled_shells": {"Sb 5s": {"electrons_per_atom": 1.8, "centre_eV": -7.62, "lower_mark_eV": -7.7, "upper_mark_eV": -7.3}, "Sb 5p": {"electrons_per_atom": 5.0, "centre_eV": -0.59, "lower_mark_eV": -1.5, "upper_mark_eV": -0.3}, "Te 5s": {"electrons_per_atom": 1.8, "centre_eV": -10.54, "lower_mark_eV": -10.7, "upper_mark_eV": -10.4}, "Te 5p": {"electrons_per_atom": 5.4, "centre_eV": -2.16, "lower_mark_eV": -2.8, "upper_mark_eV": -1.4}, "Br 4p": {"electrons_per_atom": 5.7, "centre_eV": -4.64, "lower_mark_eV": -4.8, "upper_mark_eV": -4.3}}, "shares_within_0.3_eV_of_the_valence_band_top_percent": {"Sb 5p": 70, "Sr 4d": 18, "Te 5p": 7, "Br 4p": 1, "the rest": 4}, "shares_within_0.3_eV_of_the_conduction_band_bottom_percent": {"Sr 4d": 94, "Te 5p": 1, "Sb 5p": 1, "the rest": 3}, "shares_of_the_highest_filled_state_percent": {"Sb 5p": 84, "Sr 4d": 8, "Te 5p": 5, "the rest": 3}, "shares_of_the_lowest_empty_state_percent": {"Sr 4d": 97, "the rest": 3}}, "ground_state": {"method": "r²SCAN+rVV10", "program": "our DFT code", "energy_above_hull_meV_per_atom": 10, "magnetic_order": "none"}, "run_times": {"this_property": ["Our DFT code, r²SCAN+rVV10 single point with density of states, 2 runs (8 atoms, 5×5×5 k-mesh, 10×10×10 k-mesh for the density of states): 12 to 22 s each on 16 vCPUs.", "Of these, the runs added for the analysis of the shells (methods run: r²SCAN+rVV10) used 5.9 vCPU-minutes.", "Of these, the runs added for the analysis of the band edges (methods run: r²SCAN+rVV10) used 3.2 vCPU-minutes.", "A calculation may also rest on runs that weren't added for it."]}}